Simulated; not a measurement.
{"formula": "Hg4Te2SeS", "space_group": "I-42m", "property": "surface energy and work function", "of": {"face": "(1 1 0)", "terminations": ["Hg2Te2, with Hg2SeS at 2.22 Å beneath it as cut", "Hg2SeS, with Hg2Te2 at 2.22 Å beneath it as cut"]}, "method": {"name": "r²SCAN+rVV10 on a slab", "program": "our DFT code", "known_error": "In our r²SCAN tests, work functions were 0.2 eV too low on average and up to 0.7 (37 faces of 16 crystals), and five elements' mean surface energies within 21% of measurement; compounds' are untested."}, "notes": ["The surface stress is rough: in our test on one face of a metal, it went from 0.8 to 1.9 N/m with the mesh and the thickness.", "The cut breaks 3.6 Hg–Te (2.80 Å), 1.8 Hg–S (2.58 Å) and 1.8 Hg–Se (2.70 Å) bonds per nm², for the two new faces together.", "The slab's two sides differ, so its energy and stress are their means, and any pair of numbers is in the order of the terminations.", "The slab is bare and stoichiometric. A learned potential (PET-OMat) chose its cut and starting positions, from which r²SCAN+rVV10 relaxed it, with its middle held. A reconstruction may have been missed, and no other thickness was tried.", "The values leave out spin–orbit coupling."], "caution": "Some of these results are doubtful; see the notes after them.", "structure": {"cell": {"a": 6.289, "c": 12.491}, "sites": [["Hg", "8i", 0.2425, 0.2425, 0.386], ["Te", "4d", 0, 0.5, 0.25], ["Se", "2a", 0, 0, 0], ["S", "2b", 0, 0, 0.5]], "relaxed_in": "r²SCAN+rVV10", "starting_structure": "a calculated one from the Alexandria database", "slab": {"atoms": 24, "thickness_A": 13.3, "surface_cell": {"a": 7.67, "b": 7.67, "gamma": 109.1}}}, "values": {"mean_surface_energy_J_per_m2": 0.27, "work_function_eV": null, "mean_tensile_surface_stress_averaged_over_directions_N_per_m": 0.3, "outer_atoms_move_out_from_slab_middle_A": [{"Hg": {"least": -0.74, "greatest": -0.64}, "Te": 0.3}, {"Hg": -0.47, "Se": 0.12, "S": 0.05}]}, "ground_state": {"method": "r²SCAN+rVV10", "program": "our DFT code", "energy_above_hull_meV_per_atom": 37, "magnetic_order": "none"}, "repeats": [{"of": "a slab", "report": ["Where the record gives no value, any figure that this repeat has for it isn't a value either.", "VASP repeated this slab, with its atoms where our DFT code left them. Its figures, with our DFT code's in brackets, are: surface energy 0.27 J/m² (0.27 J/m²); surface stress 0.3 N/m (0.3 N/m).", "The two codes' agreement wouldn't mend a figure that has failed a check.", "Its runs were for 2 slabs together."]}], "notes_on_the_results": {"notes": ["The crystal has next to no gap, but the slab has one of 0.37 eV, and its Fermi level is taken at the middle of that. So its levels are unreliable, and aren't given as values.", "The atoms of so soft a crystal can stay where the learned potential left them, with forces under the limit, so the outer atoms' moves are unsure.", "The remaining notes are on the crystal's structure and ground state.", "The ground state's bands, in r²SCAN+rVV10, touch or overlap only slightly, and that functional can close a real gap."]}, "run_times": {"this_property": ["The learned potential PET-OMat, first guess at the structure, which DFT may not use (8 atoms): 12 s on 4 vCPUs (Intel Xeon).", "The learned potential PET-OMat, screening and relaxations of candidate slabs, 3 runs (at most 112 atoms): from 38 s (1 face) to 4.5 min (13 faces) on 16 vCPUs, summing to 6.0 min.", "Our DFT code, r²SCAN+rVV10 relaxation in a fixed cell, 2 runs (cell with vacuum): 66 s (24 atoms, 25 k-points, 5 steps) and 3.8 min (40 atoms, 18 k-points, 8 steps) on 16 vCPUs (AMD EPYC).", "Our DFT code, r²SCAN+rVV10 relaxation in a fixed cell (16 atoms, 36 k-points, cell with vacuum, 5 steps): 3.3 min on 4 vCPUs (AMD EPYC 7R43).", "Our DFT code, r²SCAN+rVV10 single point, 2 runs (cell with vacuum): 77 s (24 atoms, 64 k-points) and 2.8 min (40 atoms, 36 k-points) on 16 vCPUs (AMD EPYC).", "Our DFT code, r²SCAN+rVV10 single point, 4 runs: from 69 s (8 atoms, 891 k-points) to 3.9 min (16 atoms, 81 k-points, cell with vacuum) on 4 vCPUs, summing to 10 min.", "Our DFT code, r²SCAN+rVV10 single point with band energies, 2 runs (cell with vacuum): 92 s (24 atoms, 64 k-points, bands at 13 k-points) and 4.1 min (40 atoms, 36 k-points, bands at 14 k-points) on 16 vCPUs (AMD EPYC).", "Our DFT code, r²SCAN+rVV10 single point with band energies (16 atoms, 81 k-points, bands at 13 k-points, cell with vacuum): 4 s on one H100 GPU.", "Together these used 6.4 vCPU-hours and 4 s of an H100.", "These runs were for 3 cuts of its faces together."]}}